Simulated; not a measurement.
{"formula": "C18H13NO", "space_group": "C2/c", "property": "relaxed structure and formation energy", "method": {"name": "r²SCAN+rVV10", "program": "dft", "known_error": "On molecular and organic crystals with hydrogen in our tests, none with a Hubbard U, it put 14 formation energies 0.1 eV per atom below their measured enthalpies, and made volumes 5% too small, on average. Its competing phases and elements may have used any of our builds. Put on one zero, their energies agreed within 0.13 meV per atom in nine of ten, but about one magnetic run in fifty ended in another state."}, "notes": ["The hull is built from a list of measured and predicted phases of these elements, in the same method. Most of those were relaxed by a learned potential and then loosely by DFT, which in a few left the potential's cell as it was.", "The formation energy leaves out zero-point energy, which matters with so much hydrogen.", "The cohesive energy is relative to free atoms, and not to free molecules.", "An organic compound can lie far above the hull and still keep, since its bonds change only over high barriers.", "The groups are judged by their atoms' distances, and leave out bonds to metals.", "A label such as C1 counts that element's sites, in the structure's order.", "The formation energy is relative to graphite, H₂ molecules, O₂ molecules and N₂ molecules.", "Our list of phases has no other structure of this formula, so none was compared.", "In a crystal of molecules, the gap in r²SCAN+rVV10 was typically 35 to 45% narrower than by G₀W₀ in our tests."], "structure": {"cell": {"a": 14.212, "b": 10.575, "c": 10.217, "beta": 127.08}, "sites": [["C", "4e", 0, 0.0812, 0.25], ["C", "4e", 0, 0.8183, 0.25], ["C", "8f", 0.067, 0.4841, 0.218], ["C", "8f", 0.0683, 0.3833, 0.717], ["C", "8f", 0.0673, 0.0152, 0.3976], ["C", "8f", 0.068, 0.1163, 0.898], ["C", "8f", 0.1321, 0.4148, 0.1839], ["C", "8f", 0.1371, 0.3233, 0.6801], ["C", "8f", 0.1997, 0.4757, 0.1455], ["C", "8f", 0.2017, 0.6067, 0.1437], ["H", "4e", 0, 0.1838, 0.25], ["H", "8f", 0.1207, 0.0652, 0.5135], ["H", "8f", 0.1214, 0.1679, 1.0126], ["H", "8f", 0.1269, 0.3126, 0.1846], ["H", "8f", 0.1382, 0.2211, 0.6776], ["H", "8f", 0.2487, 0.4212, 0.1151], ["H", "8f", 0.2524, 0.3447, 0.6116], ["O", "4e", 0, 0.4174, 0.25], ["N", "4e", 0, 0.6832, 0.25]], "relaxed_in": "r²SCAN+rVV10", "before_relaxation": {"source": "a measured one from the Crystallography Open Database", "space_group": "C2/c", "cell": {"a": 14.852, "b": 10.517, "c": 10.225, "beta": 125.15}, "sites": [["C", "4e", 0, 0.0817, 0.25], ["C", "4e", 0, 0.8222, 0.25], ["C", "8f", 0.0649, 0.4865, 0.2179], ["C", "8f", 0.0662, 0.3804, 0.7173], ["C", "8f", 0.0703, 0.017, 0.3884], ["C", "8f", 0.0711, 0.1141, 0.8894], ["C", "8f", 0.1269, 0.418, 0.1835], ["C", "8f", 0.1325, 0.3214, 0.6815], ["C", "8f", 0.1916, 0.4788, 0.1477], ["C", "8f", 0.1942, 0.6088, 0.1467], ["H", "4e", 0, 0.1701, 0.25], ["H", "8f", 0.1179, 0.0615, 0.4828], ["H", "8f", 0.1194, 0.1584, 0.9836], ["H", "8f", 0.1252, 0.3297, 0.1845], ["H", "8f", 0.1354, 0.233, 0.681], ["H", "8f", 0.2337, 0.4319, 0.1241], ["H", "8f", 0.2382, 0.3498, 0.6222], ["O", "4e", 0, 0.4195, 0.25], ["N", "4e", 0, 0.6858, 0.25]]}}, "values": {"formation_energy_eV_per_atom": -0.015, "energy_above_hull_meV_per_atom": 206, "cohesive_energy_eV_per_atom": 5.37, "band_gap_eV": 2.55, "gap_is_direct": false, "least_direct_gap_eV": 2.59, "density_g_per_cm3": 1.41, "volume_Å3_per_atom": 9.28, "magnetic_order": "none", "covalent_groups_of_non_metals_per_formula_unit": {"C18H13NO": 1}, "dimensions_of_bonding": 0, "is_polar": false, "nearest_neighbours_Å": {"C–H": 1.08, "C–O": 1.37, "C–C": 1.38, "C–N": 1.4}, "neighbours": {"C1, C5, C6, C7, C8, C9 and C10": "1 H at 1.08 Å and 2 C at 1.38 to 1.40 Å (C–C–C 119 to 121°)", "C2 and C4": "2 C at 1.39 to 1.40 Å and 1 N at 1.40 to 1.43 Å", "C3": "1 O at 1.37 Å and 2 C at 1.38 and 1.40 Å", "H1, H2, H3, H4, H5, H6 and H7": "1 C at 1.08 Å", "O": "2 C at 1.37 Å (118° apart)", "N": "3 C (2 at 1.40 and 1 at 1.43 Å)"}, "lowest_mixture_of_other_formulas": [{"formula": "C", "share_of_atoms": 0.485}, {"formula": "CH4", "space_group": "I-43m", "share_of_atoms": 0.303, "formation_energy_eV_per_atom": -0.258, "structure_is_from": "the Materials Project"}, {"formula": "NH3·H2O", "space_group": "Pbca", "share_of_atoms": 0.212, "formation_energy_eV_per_atom": -0.675}], "energy_above_that_mixture_meV_per_atom": 206}, "measured": ["Measured at 298 K: a = 14.852 Å, b = 10.517 Å, c = 10.225 Å and β = 125.15° (Liu et al., RSC Adv., 2014; COD 7218338). The relaxed volume is 6.2% smaller. In the measured cell, the relaxed fractional coordinates put every atom but H within 0.14 Å of its measured place, and every H within 0.31 Å. A measured place of H is often rough, above all where it was found with X-rays, which hardly see H and put it too near the atom that it is bonded to."], "notes_on_the_results": {"notes": ["DFT reaches this structure both by itself and after a learned potential has taken the relaxation's first steps. No distortion of lower symmetry was looked for, except any that an order of spins or orbitals brings, so the crystal may be unstable against one.", "Its volume ends 6% smaller than in the measured structure from which it began. The calculation leaves out thermal and zero-point expansion.", "The strongest bonds, judged by their lengths, form separate C₁₈H₁₃ON groups, and the shortest contact between those is H–H at 2.26 Å. Between atoms other than H it is C–O at 3.25 Å.", "No moments survive from a start with parallel spins.", "The band gap is indirect, from a point near k = (0.33, 0, 0) to a point near k = (0.63, 0, −0.62). The least direct gap lies at a point near k = (0.67, 0, −0.67). Here k is in the reciprocal axes of the conventional cell."]}, "run_times": {"relaxation_and_ground_state": ["The learned potential PET-MAD, first guess at the structure, which DFT may not use (66 atoms): 47 s on 4 vCPUs (AMD EPYC).", "r²SCAN+rVV10 single point, 2 runs (66 atoms, 16 k-points, spin-polarised): 12 to 31 s each on 16 vCPUs (AMD EPYC).", "r²SCAN+rVV10 relaxation, 5 runs (66 atoms): from 8 s (18 k-points, 2 steps) to 28 s (16 k-points, 13 steps) on 16 vCPUs, summing to 97 s.", "r²SCAN+rVV10 single point with band energies, 3 runs (66 atoms, 18 k-points): from 17 s (bands at 17 k-points) to 23 s (bands at 70 k-points) on 16 vCPUs (AMD EPYC), summing to 59 s.", "Together these used 56 vCPU-minutes."]}}